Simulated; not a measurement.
{"formula": "CrCoRh2", "space_group": "I4/mmm", "property": "magnetic moments under pressure", "method": {"name": "r²SCAN, from cells of slightly less and more volume with the shape and atoms relaxed, at 0 K", "program": "dft", "known_error": "In our tests of r²SCAN on three strongly magnetic metals, the net moment's fall with pressure was within 12% of the measured one in two of them, but three times too small in YFe₂, and in 29 crystals whose d ln m/d ln V was 1 or more, another meta-GGA found no magnetic order in half, and typically differed by a factor of two in the rest."}, "notes": ["The remaining notes are on the crystal's structure and ground state.", "r²SCAN puts the magnetic metals Cr, Fe and Co too low in energy beside many of their compounds, so one that has been made can seem unstable, most of all where that element is among its competing phases.", "r²SCAN can give a metal moments that are too large, or that the real one lacks, and can choose the wrong order."], "values": {"log_moment_slope_with_log_volume": 1.18, "hydrostatic_bulk_modulus_GPa": 192}, "structure": {"cell": {"a": 3.857, "c": 7.076}, "sites": [["Cr", "2a", 0, 0, 0], ["Co", "2b", 0, 0, 0.5], ["Rh", "4d", 0, 0.5, 0.25]], "relaxed_in": "r²SCAN", "starting_structure": "a calculated one from the Alexandria database"}, "ground_state": {"method": "r²SCAN", "program": "dft", "energy_above_hull_meV_per_atom": 46, "magnetic_order": "ferrimagnetic"}, "notes_on_the_results": {"notes": ["With 2% less and more volume (steps of 0.02 in ln V), and the shape and atoms relaxed, in the same magnetic order, the pressure changes by +4.01 and −3.67 GPa, which is a bulk modulus of 192 GPa. Each 1% of volume changes a by 0.37% and c by 0.26%.", "The integral of the spin density's size, which is 1.67 μB per atom, changes by −2.42% when squeezed and by +2.28% when stretched, so d ln m/d ln V is 1.18. The net moment changes by +0.036 and −0.029 μB per formula unit."]}, "run_times": {"this_property": ["r²SCAN relaxation in a fixed cell, 5 runs (4 atoms, 3,888 k-points, spin-polarised, 1 step): 10 to 15 s each on 16 vCPUs (Intel Xeon), summing to 63 s."]}}